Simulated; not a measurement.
{"material": "amorphous SiO₂/largely crystalline HfO₂ with an oxide layer of 75% Sn and 25% Ti", "family": "dipole layers between amorphous silica and largely crystalline hafnia", "design": {"dopant": "Ti", "codopant": "Sn", "share": 75}, "added_cations_1e14_per_cm2": {"Sn": 5.44, "Ti": 1.81}, "method": "Learned potentials made this structure. NEP89 quenched the two films, and PET-MAD relaxed them, and then, with every mass set to 25 u, melted the middle of the stack at 5000 K, held it at 3200 K for 4.5 ps, cooled it to 1400 K in 9 ps and then to 100 K, and relaxed it. r²SCAN at 500 eV (PAW, Γ point, dipole correction) then relaxed it for up to 12 steps, towards 0.12 eV/Å. Atoms tagged 0 stayed where the potentials put them, and those tagged 2 moved as one body. The undoped stacks' and crystalline oxides' values were calculated beforehand in the DFT code, with the same PAW files. A threshold shift is the vacuum step of a blank, which is the same stack with a layer of HfO₂, less this stack's.", "check_against_measurements": "This method missed its check: for six elements, differences between mean shifts were 0.32 V off, where 0.25 was allowed and predicting no change gives 0.44. That supports a large change's direction, and not its size. The other quantities are unchecked. No measured shift was compared for Sn. Measured with Ti alone, in other stacks: about +0.25 V for 1 nm of its oxide (Maeng et al., Applied Physics Letters 96, 082905, 2010).", "limits": "There is no silicon channel, gate metal or fixed charge, and the layer was put at the interface by hand. The potentials have no explicit long-range electrostatics. PET-MAD's energies favour large dipoles more than r²SCAN's do, so it probably exaggerates differences between layers. The slab's free faces can set its gap. The melt's height is fixed by an assumed volume for each oxide, which the added thickness mostly repeats.", "note": "This is one small glass. Its step scatters from glass to glass by 0.6 to 1.2 V, depending on the layer, so only the mean of many is a prediction. A state's shares are as the DFT code divides it among the atoms, and another division would give other shares.", "zero_of_the_shifts": "The blank only adds HfO₂ to HfO₂, which should shift nothing, yet its vacuum step lies 0.26 ± 0.05 V from that of the stack with no layer, for an unknown cause. So the zero of these shifts is unsure by about that much, and those from the blank were mostly more negative than the measured ones. This layer's mean shift is negative from the blank and positive from the stack with no layer, so the calculation doesn't show which way it moves a threshold.", "threshold_shift_of_all_cells_V": {"mean": -0.177, "standard_error": 0.064, "cells": 120, "mean_from_the_stack_with_no_layer": 0.059}, "r2SCAN": {"vacuum_step_hafnia_less_silica_eV": -1.011, "slab_gap_eV": 3.096, "highest_filled_state_shares": {"Si": 0.0, "O": 0.95, "Hf": 0.05, "Sn": 0.0, "Ti": 0.0}, "lowest_empty_state_shares": {"Si": 0.02, "O": 0.54, "Hf": 0.04, "Sn": 0.33, "Ti": 0.07}, "threshold_shift_V": -0.532, "largest_force_left_eV_per_angstrom": 0.115, "dopants": {"Sn": {"effective_coordination_number": 4.74, "oxygen_bond_angstrom": 2.011, "share_of_its_oxygens_on_Si": 0.29, "share_of_its_oxygens_on_Hf": 0.5}, "Ti": {"effective_coordination_number": 4.41, "oxygen_bond_angstrom": 1.864, "share_of_its_oxygens_on_Si": 0.0, "share_of_its_oxygens_on_Hf": 0.8}}, "Si_O_Si_bridges": 44, "oxygens_on_one_Si": 8, "O_O_bonds": 0}, "structure_from_the_learned_potentials": {"cell_angstrom": [10.5, 10.5, 29.0], "elements": "Si O Si Si Si O O O O Si O O Si O O O O O Si O O Si O O Si Si O Si O Si O O O O Si O O Si O Si O O O Si Si O Si Si Si O Si O O O Si O O O O O O O O Si O O O O O Si O O Hf O Hf O O O O O O Hf O O O Hf Hf O Hf O O Hf Hf Hf O O Hf O Hf O O Hf Hf Hf O Hf O O O Hf O O Hf Hf Hf O O O O O O Hf O O Hf O O O O O O O O O O Hf O O Hf Hf O O O O Sn Sn Ti Sn O O O Sn Sn O O O Ti O O O O O O O Sn O O O", "tags": "000010011100010000011100110110011101101110000110110000111001101111001000221212122212212122222111211121122122221122122121122111222221111112111111111111111111111111111111", "positions_angstrom": [[8.664, 9.329, 6.119], [10.185, 8.838, 6.058], [7.684, 6.596, 5.972], [7.259, 2.282, 8.398], [8.055, 9.001, 11.45], [2.057, 10.131, 6.04], [5.978, 1.662, 7.604], [1.156, 3.648, 12.394], [4.863, 7.421, 11.837], [2.844, 2.434, 8.924], [9.453, 3.037, 5.125], [3.985, 9.291, 7.515], [4.941, 5.082, 6.145], [10.234, 0.047, 9.251], [10.035, 4.465, 7.374], [1.264, 8.725, 8.104], [8.048, 9.364, 7.639], [1.68, 3.224, 8.171], [7.469, 8.053, 8.439], [3.825, 9.743, 12.353], [3.663, 7.284, 9.554], [2.265, 10.041, 12.021], [6.226, 5.941, 5.629], [8.746, 0.332, 5.509], [5.352, 4.375, 9.039], [4.209, 6.331, 10.83], [8.416, 2.32, 7.283], [9.25, 0.926, 10.219], [4.231, 3.206, 9.144], [5.539, 1.998, 6.058], [4.389, 0.881, 5.788], [0.646, 6.495, 12.655], [0.263, 8.098, 10.406], [7.833, 1.362, 9.577], [3.386, 0.126, 6.829], [2.196, 2.465, 10.464], [0.533, 4.595, 9.894], [2.026, 5.938, 5.993], [8.835, 10.428, 11.409], [5.064, 9.014, 11.604], [6.828, 3.731, 8.932], [6.88, 1.986, 5.136], [7.811, 8.13, 5.371], [4.512, 8.522, 8.816], [0.859, 4.606, 8.288], [10.029, 2.255, 10.71], [4.906, 0.121, 15.733], [1.22, 8.806, 6.482], [0.749, 3.286, 10.876], [5.409, 5.388, 10.271], [9.922, 4.499, 5.745], [8.8, 5.603, 5.35], [1.813, 5.718, 7.594], [5.887, 7.891, 8.298], [0.148, 7.87, 12.027], [3.155, 0.059, 18.265], [6.587, 9.316, 12.077], [4.932, 5.23, 7.749], [3.539, 5.602, 5.527], [2.011, 10.039, 10.409], [1.933, 0.923, 12.843], [0.9, 5.006, 5.229], [4.917, 9.502, 10.05], [0.81, 9.345, 9.52], [7.876, 8.261, 9.995], [9.054, 8.095, 12.36], [4.967, 3.49, 5.834], [1.839, 7.519, 5.74], [1.196, 8.988, 12.649], [8.409, 1.913, 5.712], [7.998, 6.759, 7.587], [3.024, 1.074, 8.073], [6.148, 5.308, 22.349], [7.26, 3.558, 22.058], [4.615, 0.106, 19.776], [9.981, 0.056, 21.861], [8.592, 1.568, 19.414], [7.591, 1.809, 23.872], [0.371, 3.319, 18.093], [4.782, 1.805, 23.824], [9.98, 3.551, 21.857], [3.484, 0.055, 23.448], [7.563, 5.145, 16.556], [2.012, 0.054, 22.056], [7.262, 0.06, 22.059], [1.195, 6.262, 14.553], [0.896, 1.805, 22.338], [7.855, 2.702, 13.492], [0.898, 8.805, 22.34], [2.34, 8.806, 23.87], [2.339, 1.808, 23.864], [8.736, 3.555, 23.446], [0.898, 5.304, 22.339], [9.733, 3.461, 19.737], [8.153, 6.708, 18.804], [0.62, 1.823, 20.2], [6.149, 8.809, 22.347], [5.642, 3.709, 18.004], [1.999, 8.943, 18.701], [0.337, 7.779, 17.978], [4.732, 0.058, 21.864], [4.424, 6.961, 19.762], [4.189, 3.62, 16.15], [8.735, 0.058, 23.447], [7.593, 5.306, 23.875], [4.196, 7.42, 16.302], [10.034, 1.806, 23.817], [4.782, 5.307, 23.823], [2.01, 7.055, 22.057], [6.146, 1.808, 22.348], [5.334, 9.121, 16.259], [3.471, 2.924, 14.321], [3.485, 7.054, 23.449], [3.482, 3.555, 23.448], [1.957, 1.748, 18.515], [9.979, 7.054, 21.857], [4.782, 8.805, 23.82], [3.134, 3.283, 17.921], [2.339, 5.305, 23.869], [2.652, 7.43, 15.037], [5.828, 1.912, 20.156], [8.738, 7.056, 23.448], [7.592, 8.812, 23.874], [3.39, 8.815, 20.134], [4.372, 3.668, 19.709], [3.306, 5.333, 19.893], [4.731, 7.056, 21.864], [10.034, 5.304, 23.814], [4.731, 3.556, 21.865], [2.011, 3.557, 22.052], [10.034, 8.801, 23.816], [5.855, 5.334, 20.147], [0.678, 8.784, 20.277], [5.884, 8.687, 20.212], [3.142, 7.46, 17.969], [9.806, 0.087, 19.789], [0.081, 5.311, 20.103], [7.26, 7.059, 22.064], [6.873, 1.959, 18.201], [9.86, 7.161, 19.7], [0.139, 10.034, 15.199], [5.722, 7.061, 18.056], [10.158, 7.062, 15.344], [4.577, 5.53, 16.106], [7.061, 8.606, 18.504], [9.926, 8.675, 16.393], [0.711, 3.588, 16.299], [5.948, 2.184, 13.519], [1.962, 4.732, 15.723], [3.32, 10.273, 15.446], [3.317, 1.843, 20.018], [1.715, 0.581, 14.791], [7.95, 3.581, 15.311], [9.919, 4.031, 15.184], [4.878, 2.588, 11.919], [6.247, 0.006, 18.508], [6.951, 5.306, 18.202], [5.916, 3.524, 15.012], [3.237, 5.32, 11.636], [5.075, 1.48, 16.659], [1.522, 1.935, 16.207], [8.166, 9.18, 16.951], [8.041, 2.156, 16.662], [0.6, 0.021, 18.24], [3.153, 3.425, 12.412], [8.0, 3.968, 18.979], [5.655, 0.427, 14.314], [8.661, 8.974, 19.758]]}, "structure_after_r2SCAN": {"cell_angstrom": [10.5, 10.5, 29.0], "elements": "Si O Si Si Si O O O O Si O O Si O O O O O Si O O Si O O Si Si O Si O Si O O O O Si O O Si O Si O O O Si Si O Si Si Si O Si O O O Si O O O O O O O O Si O O O O O Si O O Hf O Hf O O O O O O Hf O O O Hf Hf O Hf O O Hf Hf Hf O O Hf O Hf O O Hf Hf Hf O Hf O O O Hf O O Hf Hf Hf O O O O O O Hf O O Hf O O O O O O O O O O Hf O O Hf Hf O O O O Sn Sn Ti Sn O O O Sn Sn O O O Ti O O O O O O O Sn O O O", "tags": "000010011100010000011100110110011101101110000110110000111001101111001000221212122212212122222111211121122122221122122121122111222221111112111111111111111111111111111111", "positions_angstrom": [[8.664, 9.329, 6.119], [10.185, 8.838, 6.058], [7.684, 6.596, 5.972], [7.259, 2.282, 8.398], [7.976, 9.017, 11.45], [2.057, 10.131, 6.04], [5.978, 1.662, 7.604], [1.03, 3.663, 12.359], [4.782, 7.428, 11.815], [2.839, 2.434, 8.93], [9.453, 3.037, 5.125], [3.985, 9.291, 7.515], [4.941, 5.082, 6.145], [10.212, 0.05, 9.227], [10.035, 4.465, 7.374], [1.264, 8.725, 8.104], [8.048, 9.364, 7.639], [1.68, 3.224, 8.171], [7.469, 8.053, 8.439], [3.757, 9.736, 12.389], [3.636, 7.293, 9.509], [2.204, 10.127, 12.064], [6.226, 5.941, 5.629], [8.746, 0.332, 5.509], [5.342, 4.375, 9.045], [4.151, 6.346, 10.788], [8.416, 2.32, 7.283], [9.214, 0.903, 10.193], [4.23, 3.196, 9.15], [5.539, 1.998, 6.058], [4.389, 0.881, 5.788], [0.641, 6.634, 12.652], [0.214, 8.132, 10.372], [7.792, 1.332, 9.564], [3.386, 0.126, 6.829], [2.162, 2.506, 10.455], [0.485, 4.603, 9.871], [2.026, 5.938, 5.993], [8.775, 10.436, 11.4], [4.987, 9.025, 11.614], [6.821, 3.729, 8.943], [6.88, 1.986, 5.136], [7.811, 8.13, 5.371], [4.512, 8.522, 8.816], [0.859, 4.606, 8.288], [9.974, 2.246, 10.664], [4.914, 0.831, 15.802], [1.22, 8.806, 6.482], [0.676, 3.289, 10.842], [5.369, 5.403, 10.267], [9.922, 4.499, 5.745], [8.8, 5.603, 5.35], [1.813, 5.718, 7.594], [5.887, 7.891, 8.298], [0.07, 7.965, 11.987], [2.938, 0.914, 18.178], [6.514, 9.308, 12.101], [4.932, 5.23, 7.749], [3.539, 5.602, 5.527], [1.984, 10.069, 10.429], [2.008, 1.079, 12.783], [0.9, 5.006, 5.229], [4.872, 9.508, 10.058], [0.81, 9.371, 9.514], [7.825, 8.278, 9.997], [8.976, 8.103, 12.336], [4.967, 3.49, 5.834], [1.839, 7.519, 5.74], [1.034, 9.143, 12.628], [8.409, 1.913, 5.712], [7.998, 6.759, 7.587], [3.024, 1.074, 8.073], [5.813, 6.193, 22.239], [6.925, 4.443, 21.948], [4.382, 0.962, 19.669], [9.646, 0.94, 21.751], [8.354, 2.479, 19.323], [7.256, 2.694, 23.762], [0.178, 4.183, 18.003], [4.447, 2.69, 23.714], [9.645, 4.436, 21.747], [3.149, 0.94, 23.338], [7.296, 6.044, 16.399], [1.677, 0.939, 21.946], [6.927, 0.945, 21.949], [1.136, 6.883, 14.55], [0.562, 2.69, 22.228], [7.804, 3.449, 13.501], [0.563, 9.69, 22.23], [2.005, 9.691, 23.76], [2.004, 2.693, 23.754], [8.401, 4.44, 23.336], [0.563, 6.189, 22.229], [9.492, 4.35, 19.627], [7.891, 7.57, 18.648], [0.325, 2.71, 20.113], [5.814, 9.694, 22.237], [5.388, 4.566, 17.876], [1.744, 9.803, 18.607], [0.126, 8.591, 17.889], [4.397, 0.943, 21.754], [4.15, 7.823, 19.649], [4.013, 4.382, 16.11], [8.4, 0.942, 23.337], [7.258, 6.191, 23.765], [4.053, 8.223, 16.22], [9.699, 2.691, 23.707], [4.448, 6.192, 23.713], [1.675, 7.94, 21.947], [5.811, 2.693, 22.238], [5.378, 9.882, 16.472], [3.16, 3.119, 14.36], [3.15, 7.939, 23.339], [3.147, 4.44, 23.338], [1.694, 2.569, 18.481], [9.644, 7.939, 21.747], [4.447, 9.69, 23.71], [2.918, 4.056, 17.818], [2.004, 6.19, 23.759], [2.605, 8.076, 14.878], [5.541, 2.815, 20.044], [8.403, 7.941, 23.338], [7.257, 9.697, 23.764], [3.082, 9.661, 20.051], [4.094, 4.531, 19.609], [3.024, 6.197, 19.738], [4.396, 7.941, 21.754], [9.699, 6.188, 23.704], [4.396, 4.44, 21.755], [1.676, 4.442, 21.942], [9.699, 9.686, 23.706], [5.567, 6.189, 20.04], [0.363, 9.66, 20.168], [5.582, 9.561, 20.04], [2.937, 8.361, 17.823], [9.511, 0.942, 19.69], [-0.2, 6.198, 20.001], [6.925, 7.944, 21.954], [6.67, 2.872, 18.147], [9.569, 8.044, 19.58], [0.387, 10.638, 15.168], [5.48, 7.836, 17.968], [10.078, 7.762, 15.239], [4.362, 6.304, 16.064], [6.78, 9.497, 18.249], [9.811, 9.418, 16.212], [0.535, 4.267, 16.21], [5.98, 2.75, 13.562], [1.91, 5.287, 15.571], [3.386, 10.809, 15.463], [3.038, 2.697, 19.968], [1.891, 1.346, 14.774], [7.756, 4.49, 15.229], [9.753, 4.868, 15.154], [4.823, 2.843, 11.989], [6.103, 0.921, 18.48], [6.692, 6.181, 18.078], [5.664, 4.28, 14.814], [3.124, 5.36, 11.539], [4.941, 2.267, 16.6], [1.248, 2.583, 16.202], [8.059, 9.959, 16.759], [7.808, 3.071, 16.574], [0.369, 0.888, 18.211], [3.016, 3.514, 12.374], [7.743, 4.854, 18.873], [5.749, 1.015, 14.407], [8.354, 9.85, 19.56]]}, "run_times": ["melt and quench of 2 cells with the learned potential PET-MAD, 64 runs (168 atoms): 2,033 to 5,583 s each on 4 vCPUs (AMD EPYC, Intel Xeon).", "r²SCAN relaxation, 127 runs (168 atoms): 109 to 1,089 s each on 16 vCPUs (AMD EPYC, Intel Xeon).", "HSE06 single point, 3 runs (168 atoms): 490 to 1,494 s each on 16 vCPUs (AMD EPYC, Intel Xeon)."]}